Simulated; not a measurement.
{"formula": "EuZn2As2", "space_group": "P-3m1", "property": "phonon-limited electrical resistivity", "method": {"name": "Harmonic phonons and their coupling to each spin's electrons by linear response in PBEsol, without spin–orbit coupling, and then the Boltzmann equation with the spins held in the ground state's order, whose result our own script scales to the converged plasma energies", "program": "dft", "known_error": "It leaves out magnons and disorder of the spins, and in our tests it gave 0.24 to 0.79 times the measured resistivities of seven magnets that are ordered at 300 K, and Fe's current a polarisation of 21%, against 77% measured in a film (arXiv:2412.20531), but no crystal in those tests has f electrons among its bands."}, "notes": ["The mesh of phonons stands for a supercell 13 Å wide.", "Magnons and disorder of the spins are left out. They add to the resistivity and mix the two spins' currents, the more so the nearer the ordering temperature is, which isn't calculated here. PBEsol treats the f electrons of Eu as ordinary band electrons, which is wrong where they are nearly localised.", "A magnet's phonons are interpolated plainly, with no correction from the mesh for the Fermi surface, which can put λ a fifth or more off.", "These numbers are for spins that are held in order, which can itself make directions differ. If the real crystal orders only below 300 K, or not at all, then at 300 K its current isn't polarised, and any disordered moments may scatter more than the phonons do.", "It's in PBEsol since we don't run r²SCAN's linear response on magnets.", "The remaining notes are on the crystal's structure and ground state.", "r²SCAN can make the volume of a compound of divalent Eu 5% too small.", "r²SCAN can choose the wrong magnetic order in a metal."], "caution": "Some of these results are doubtful; see the notes after them.", "values": {"resistivity_300K_microohm_cm": 36, "resistivity_by_axis_300K_microohm_cm": {"a": 27, "c": 100}, "current_weighted_mean_free_path_300K_nm": null, "size_of_the_currents_spin_polarisation_percent": null, "carriers_by_spin": {"majority": {"plasma_energy_eV": 1.6, "states_at_fermi_level_per_eV_per_atom": 0.16, "electron_phonon_coupling_lambda": 0.11, "transport_electron_phonon_coupling": 0.14}, "minority": {"plasma_energy_eV": 0.7, "states_at_fermi_level_per_eV_per_atom": 0.012, "electron_phonon_coupling_lambda": 0.031, "transport_electron_phonon_coupling": 0.032}}}, "structure": {"cell": {"a": 4.205, "c": 7.07}, "sites": [["Eu", "1a", 0, 0, 0], ["Zn", "2d", "1/3", "2/3", 0.3673], ["As", "2d", "1/3", "2/3", 0.7334]], "relaxed_in": "r²SCAN", "starting_structure": "a calculated one from the Materials Project"}, "measured": ["The measured Néel temperature is 19.2 K, by magnetic susceptibility and heat capacity, on a single crystal (Bukowski et al., Scientific Reports, 2022)."], "ground_state": {"method": "r²SCAN", "program": "dft", "energy_above_hull_meV_per_atom": 0, "magnetic_order": "ferromagnetic", "kind_of_order_is_decided_in_this_method": false}, "notes_on_the_results": {"notes": ["The ground state is a semimetal, whose bands overlap by under 0.5 eV, so the values depend strongly on where the functional puts the bands' edges. Two such crystals that we compared with measurements got only about a third of their measured resistivities.", "The values aren't for the structure given, but for the one to which it relaxes again in PBEsol, where its volume is 4.0% smaller. The moments within its atoms' spheres are 2% below the ground state's, and its net moment is 6.98 μB per formula unit, against the ground state's 6.99.", "The resistivity that is given without an axis is the inverse of the conductivity's mean over directions, any mean free path is a mean too, and each plasma energy a root mean square. The mean free path, weighted by the current, comes out at 32.1 nm.", "The current is shared between the spins by Ziman's formula, as if only phonons scattered, and no collision flipped a spin. Its polarisation is then +9% in the mean over directions, and runs from −1% to +91% with the direction. It isn't settled on the Fermi surface's mesh, so it isn't among the values.", "One spin has only small pockets, whose carriers have few states of that spin to scatter to. By Ziman's formula they carry 46% of the current and give 86% of the mean free path, and the other spin's own path is 10.6 nm. Such pockets depend much on the functional, and collisions that flip a spin would shorten their carriers' paths most. The resistivity rests on them too, and may be far too low. So the mean free path isn't among the values.", "Any mean free path isn't scaled to the converged plasma energies, and its convergence wasn't checked. With an eighth of the points on the mesh for the Fermi surface, the resistivity differs by up to 12%. For a spin that carries much of the current, the density of states on the mesh for the Fermi surface is 12% below the converged one, so λ is probably about as much too low. The phonons' own mesh wasn't refined. At q = (0.5, 0, 0) and q = (0.5, 0, 0.5) in the reciprocal axes of the cell that is given, where a distortion would double the primitive cell, the phonons are merely interpolated, so an instability there could be missed.", "The remaining notes are on the crystal's structure and ground state.", "Learned potentials relaxed some other structures of this formula and put them higher, and DFT didn't calculate them, so one may still be lower.", "The magnetic order is undecided, since the lowest states are too close to rank with confidence.", "r²SCAN puts europium's filled 4f states too high, which often closes a gap, and then makes its magnetic order unreliable. In that functional the crystal's electrons nearly fill whole bands, so the real one may well be a semiconductor."]}, "run_times": {"this_property": ["PBEsol single point, 2 runs (5 atoms, spin-polarised): 8 s (144 k-points) and 19 s (972 k-points) on 4 vCPUs (Intel Xeon).", "PBEsol relaxation (5 atoms, 450 k-points, spin-polarised, 5 steps): 23 s on 4 vCPUs (Intel Xeon).", "PBEsol DFPT electron–phonon coupling with its ground state and Boltzmann resistivity (5 atoms, 486 k-points, 18-point q-mesh, 9,216-point fine k- and q-mesh, spin-polarised): 16 min on 60 vCPUs (Intel Xeon).", "Together these used 16 vCPU-hours."]}}